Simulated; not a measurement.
{"formula": "MnS", "space_group": "Fm-3m", "property": "the elastic constants, and the bulk, shear and Young's moduli", "method": {"name": "small strains, starting from the crystal as relaxed in PBE+U (U = 3.9 eV on Mn)", "program": "our DFT code", "run_in": "PBE+U", "as_run": ["Our DFT code strained the relaxed crystal, in PBE+U."], "in_general": "The cell is strained slightly along each independent direction, its atoms are relaxed, and the elastic constants are read from the stresses, in the ground state's own method and magnetic order. The moduli are Hill's means for a dense polycrystal at 0 K. They say how a perfect crystal gives at first, and nothing of when it yields or breaks. Our DFT code, VASP or ABINIT gives the forces and stresses, and our own scripts fit the constants to them. Outside our DFT code they also relax the atoms, and they correct VASP's stress for its cutoff."}, "notes": ["Our DFT code strained the relaxed crystal, in PBE+U."], "values": {"bulk_modulus_in_GPa": 75, "shear_modulus_in_GPa": 42, "Young's_modulus_in_GPa": 106}, "structure": {"cell": {"a": 5.277}, "sites": [["Mn", "4a", 0, 0, 0], ["S", "4b", 0.5, 0.5, 0.5]], "relaxed_in": "PBE+U (U = 3.9 eV on Mn)", "starting_structure": "a measured one from the Crystallography Open Database"}, "notes_on_the_results": {"notes": ["Elastic constants in GPa (atoms relaxed under strains of about 1%, averaged over magnetic domains): C₁₁ = 132, C₁₂ = 46.3, C₄₄ = 41.5.", "A polycrystal, by Hill's mean: bulk modulus 75.0 GPa, shear modulus 42.1 GPa, Young's modulus 106 GPa, Poisson's ratio 0.26."]}, "run_times": {"this_calculation": ["Our DFT code, PBE+U relaxation in a fixed cell for the elastic constants, 5 runs (4 atoms, 256 k-points, spin-polarised, 1 step): 4 to 9 s each on 4 vCPUs (Intel Xeon), summing to 34 s."]}}